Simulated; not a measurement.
{"property": "core-level binding energies and their shifts (XPS)", "surface": "bare α-Al₂O₃(0001)", "species": "SiF2 (silicon difluoride), adsorbed whole. Its Si is bonded to 1 O of the surface; 1 of its F is bonded to 1 Al of the surface.", "structure_from": "r²SCAN+rVV10 in our DFT code relaxed it, after a search with a learned potential. It's the lowest structure found in which the adsorbate stays whole, but the search also met a lower product of a reaction. In that functional it lies at -2.10 eV from the clean slab and the free adsorbate.", "series": ["Core levels after adsorption of SiF2 on bare oxides, changing the oxide", "Core levels after adsorption of SiF2 on α-Al₂O₃(0001), changing how the surface is ended"], "slab": "The slab was cut from the bulk crystal, with 4 Al–O₃–Al layers, of which the lowest is held. Its back is bare and relaxed. Here its cell has 56 Al, 84 O, Si and 2 F in all, on 1.37 nm², which makes 0.73 of the added species per nm².", "definition": "A binding energy is the energy that takes one electron out of that atom's core shell, with the other electrons relaxed and the nuclei held, as in the main line of an X-ray photoelectron spectrum (XPS). It counts from the clean face's vacuum level, with the substrate's own lines held where they are on the clean face, as spectra are aligned in practice. A measured spectrum counts from the sample's Fermi level, and so lies several eV lower, so it's the distances between the lines here, the substrate's included, that compare with one. A shift is this line less the other, so that a positive one is a higher binding energy. Its initial-state part is the change in the depth of the shell's Kohn–Sham level without a hole, and its final-state part is the rest, which is negative where the hole is better screened. Satellites, multiplets and vibrations are left out.", "method": "Plane-wave PAW DFT in VASP 6.6.1, in r²SCAN, HSE06 and PBEsol, all on that one structure, with a cutoff of 450 eV, real-space projectors, Gaussian smearing of 0.05 eV, the Γ point, and the Coulomb kernel cut off across the vacuum. The PAW files are Al_GW, O, Si_GW and F. Each energy is the difference of two self-consistent total energies, with and without the hole (ΔSCF). The hole is spherical and has no spin, and the rest of the core is frozen. The runs have no spin. The electron leaves the slab. Our own classical correction turns the thin slab, with a hole in every cell, into a thick solid with one hole. It treats the hole as a charge in a layered dielectric (after Komsa and Pasquarello, Phys. Rev. Lett. 110, 095505, 2013), whose permittivity is the slab's own answer to a field in r²SCAN. With a hole the bands' fillings are held, with few or no empty bands, so VASP's warnings of too few bands and of their order are expected. The energy is minimised until a step gains under 3 meV, or for at most 16 steps (twice, if those still gain over 30), in PBEsol from the ground state's orbitals, and then in each other functional from the last one's. That aims at the state which grows out of the ground state, though where the hole pulls an empty level down, electrons can drift into it. Charges are Bader's, from critic2, and count the hole's own. They're only a rough guide to a shift, since a hole makes its atom's basin swell, and the border between two atoms of one element moves easily. So a species' gain of Bader electrons overstates what the hole draws from the slab, most of all where its atom is bonded to the surface. A bond here is a distance within about 0.4 Å of the sum of two covalent radii.", "scale": "The calculation gives only differences, so each functional is made to match one measured line of each element, which no shift depends on: Si 2p3/2 at 107.1 eV in SiH4 gas (our estimate from the 107.3 eV that Ozaki et al., 2016 give for Si 2p, which we take for the doublet's centre); F 1s at 694.31 eV in HF gas (as given by Beach, 1985); O 1s at 539.9 eV in H2O gas (as given by Ozaki et al., 2016); Al 2p3/2 at 72.7 eV from the Fermi level in aluminium (as given by Preobrajenski et al., 2021), with HSE06 made to match r²SCAN on AlCl3 gas instead. ", "known_errors": "Our lab check was on OH, water and small molecules on oxides, half of them on TiO₂. r²SCAN missed 14 measured shifts between two lines of one element in one sample by 0.30 eV on average, or 11% of their mean size (HSE06 by 0.31 eV and PBEsol by 0.29 eV), and by 1.1 at most, and had the right sign in 14 of the 14 of 0.2 eV or more. It missed 4 distances between lines of unlike elements by 0.34 eV on average, or 0.16% (HSE06 by 0.26 eV and PBEsol by 0.53 eV), and by 0.5 at most. That met our own marks. It had no case like this one, with such a species on this sort of substrate, so these values' errors may be larger. The scale of Al is set in a metallic crystal, and carries over to other materials less well. On such scales r²SCAN's binding energies of gases were off from measurements by -0.1 to +0.1 eV for Sn, -1.2 to -0.3 eV for Ti, -1.1 to -0.3 eV for Cr, +0.3 to +0.4 eV for Fe and +0.2 to +0.9 eV for Co (at most 0.3%), and no other element was tested. A distance between such a line and another element's has that error too, and shifts between like compounds should be surer. On the molecules by which we chose the PAW files, r²SCAN's shifts differed on average from those of all-electron PySCF, whose whole core relaxes, by 0.18 eV for Si (7%; 6 molecules; 0.11 eV in the final-state part alone), 0.03 eV for F (3%; 8 molecules; 0.01 eV in the final-state part alone), 0.03 eV for O (2%; 8 molecules; 0.05 eV in the final-state part alone) and 0.15 eV for Al (6%; 6 molecules; 0.09 eV in the final-state part alone). In tests on a few insulators and semiconductors, a line moved by 0.03 eV on average and 0.16 at most with the holes twice as far apart, at the same coverage (21 holes, in PBEsol); by 0.03 eV on average and 0.10 at most with a thicker slab (9 holes, in PBEsol); by 0.01 eV on average and 0.08 at most with a finer k-mesh (15 holes, in PBEsol); by 0.03 eV on average and 0.13 at most with a cutoff of 600 eV and exact projectors (9 holes, in r²SCAN). Between our thin slabs of one compound, the distance of the substrate's own lines from each other varies by up to about 0.4 eV (0.7 in SrTiO₃). No shift of a surface species from a free molecule was checked against measurements, and such a one also has the error of the face's vacuum level. The lines are for this coverage, and include the field of the species in the other cells. In three PBEsol tests outside metals, a quarter of the coverage moved a line by 0.14 to 0.37 eV, or 14 to 27% of the species' change to the vacuum level. A line also depends on its structure: bonds 0.02 Å shorter moved one molecule's Hf 4f by 0.22 eV.", "doubts_on_the_structure": ["It counts as whole, but has 1 Si–F bond stretched by over 18%, and so has gone part of the way to a reaction."], "substrate": {"about": "Its own lines are of a hole on one atom near the clean slab's middle, which is only 3 Å under its outermost atoms, moved by their initial-state shifts to the mean of that element's atoms there.", "binding_energy_eV": {"Al 2p3/2": {"r²SCAN": 78.69, "HSE06": 78.57, "PBEsol": 78.47}, "O 1s": {"r²SCAN": 535.34, "HSE06": 535.24, "PBEsol": 535.46}}, "electronic_permittivity_in_the_slab's_middle_in_r²SCAN": 3.2, "change_of_the_vacuum_level_from_the_clean_face's_in_r²SCAN_eV": 0.25}, "lines": [{"line": "Si 2p3/2", "atom": "Si1", "which_is": "Si in SiF2, bonded to 2 F, and to O of the surface", "atoms_like_it_with_itself": 1, "bond_lengths_ang": {"F": [1.61, 1.89], "surface O": [1.77]}, "height_over_the_clean_face's_outermost_heavy_atom_ang": 1.7, "binding_energy_eV": {"r²SCAN": 107.44, "HSE06": 107.58, "PBEsol": 107.37}, "shifts": [{"from": "free SiF2's Si bonded to 2 F", "eV": {"r²SCAN": -2.76, "HSE06": -2.77, "PBEsol": -2.82}, "initial-state_part_in_r²SCAN_eV": -0.5, "final-state_part_in_r²SCAN_eV": -2.26}], "in_r²SCAN": {"bader_charge_without_and_with_the_hole_e": [1.72, 2.03], "species'_gain_of_bader_electrons_with_the_hole": 0.44, "correction_for_the_hole's_images_already_included_eV": 2.33}}, {"line": "F 1s", "atom": "F2", "which_is": "F in SiF2, bonded to Si, and to Al of the surface", "atoms_like_it_with_itself": 1, "bond_lengths_ang": {"Si": [1.89], "surface Al": [1.81]}, "height_over_the_clean_face's_outermost_heavy_atom_ang": 2.1, "binding_energy_eV": {"r²SCAN": 691.77, "HSE06": 691.66, "PBEsol": 691.71}, "shifts": [{"from": "free SiF2's F bonded to Si", "eV": {"r²SCAN": -1.44, "HSE06": -1.45, "PBEsol": -1.5}, "initial-state_part_in_r²SCAN_eV": 0.06, "final-state_part_in_r²SCAN_eV": -1.5}], "in_r²SCAN": {"bader_charge_without_and_with_the_hole_e": [-0.88, -0.07], "species'_gain_of_bader_electrons_with_the_hole": 0.19, "correction_for_the_hole's_images_already_included_eV": 2.38}}, {"line": "F 1s", "atom": "F3", "which_is": "F in SiF2, bonded to Si", "atoms_like_it_with_itself": 1, "bond_lengths_ang": {"Si": [1.61]}, "height_over_the_clean_face's_outermost_heavy_atom_ang": 2.2, "binding_energy_eV": {"r²SCAN": 690.87, "HSE06": 690.76, "PBEsol": 690.83}, "shifts": [{"from": "free SiF2's F bonded to Si", "eV": {"r²SCAN": -2.35, "HSE06": -2.36, "PBEsol": -2.39}, "initial-state_part_in_r²SCAN_eV": -1.0, "final-state_part_in_r²SCAN_eV": -1.35}], "in_r²SCAN": {"bader_charge_without_and_with_the_hole_e": [-0.86, -0.05], "species'_gain_of_bader_electrons_with_the_hole": 0.19, "correction_for_the_hole's_images_already_included_eV": 2.41}}, {"line": "O 1s", "atom": "O4", "which_is": "surface O bonded to 3 Al, and to Si of the species", "atoms_like_it_with_itself": 1, "bond_lengths_ang": {"Al": [1.81, 1.88, 2.22], "species Si": [1.77]}, "height_over_the_clean_face's_outermost_heavy_atom_ang": 0.1, "binding_energy_eV": {"r²SCAN": 536.91, "HSE06": 536.83, "PBEsol": 536.96}, "shifts": [{"from": "the substrate's own line", "eV": {"r²SCAN": 1.58, "HSE06": 1.59, "PBEsol": 1.5}, "initial-state_part_in_r²SCAN_eV": 1.37, "final-state_part_in_r²SCAN_eV": 0.21}], "in_r²SCAN": {"bader_charge_without_and_with_the_hole_e": [-1.68, -0.98], "correction_for_the_hole's_images_already_included_eV": 2.21}}, {"line": "Al 2p3/2", "atom": "Al5", "which_is": "surface Al bonded to 3 O, and to F of the species", "atoms_like_it_with_itself": 1, "bond_lengths_ang": {"O": [1.7, 1.7, 1.81], "species F": [1.81]}, "height_over_the_clean_face's_outermost_heavy_atom_ang": 0.4, "binding_energy_eV": {"r²SCAN": 79.42, "HSE06": 79.36, "PBEsol": 79.25}, "shifts": [{"from": "the substrate's own line", "eV": {"r²SCAN": 0.72, "HSE06": 0.78, "PBEsol": 0.78}, "initial-state_part_in_r²SCAN_eV": 0.22, "final-state_part_in_r²SCAN_eV": 0.5}], "in_r²SCAN": {"bader_charge_without_and_with_the_hole_e": [2.48, 2.97], "correction_for_the_hole's_images_already_included_eV": 2.2}}], "agreement_of_the_functionals": {"shifts_whose_sign_they_agree_on": 5, "shifts_whose_sign_they_disagree_on": 0, "their_mean_span": "0.06 eV, or 4% of the shifts' mean size"}, "clean_face's_top_atoms'_binding_energies_in_r²SCAN_eV": ["Al bonded to 3 O, 0.0 Å deep: 79.04", "O bonded to 3 Al, 0.1 Å deep: 535.48", "Al bonded to 6 O, 1.0 Å deep: 78.19", "Al bonded to 6 O, 1.3 Å deep: 78.65"], "structure": {"about": "In Å, with z along the outward normal. The atoms with lines are numbered, and the rest of the species and the slab's nearest atoms follow.", "cell_ang": [[12.576, 0.0, 0.0], [-6.288, 10.891, 0.0], [0.0, 0.0, 19.0]], "atoms": ["Si1 0.00 0.00 0.00", "F2 1.08 1.50 0.40", "F3 1.18 -0.96 0.53", "O4 0.44 0.51 -1.63", "Al5 1.72 1.74 -1.27", "O 3.20 1.10 -1.82", "O 1.39 3.31 -1.85", "Al 0.78 -0.94 -2.77", "Al -1.10 1.17 -3.09", "O -0.37 -1.98 -1.85", "O 2.29 -1.36 -1.89", "O -2.20 0.22 -1.93", "O -1.24 2.59 -1.84", "O -0.62 -0.41 -3.99", "O 1.85 0.06 -3.97", "Al -1.93 -1.39 -1.46", "O 0.13 2.28 -3.97", "Al 4.33 2.20 -2.69", "O 3.95 3.72 -1.82", "Al -0.12 3.73 -2.69", "O 2.96 2.69 -3.99", "Al 2.55 4.27 -2.98", "Al 3.44 -0.38 -2.97", "Al 2.56 -2.99 -1.63", "Al 1.66 1.69 -4.84"]}, "run_times": ["the ground state of a slab in VASP, in PBEsol and then r²SCAN and then HSE06, with its answer to a field (143 atoms): 1,923 s on 16 vCPUs (AMD EPYC).", "a core hole of a slab in VASP, in PBEsol and then r²SCAN and then HSE06, 5 runs (143 atoms): 550 to 854 s each on 16 vCPUs (AMD EPYC, Intel Xeon)."]}